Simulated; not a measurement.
{"step": "NH3* + Cl* → NH2* + HCl*", "face": "MnP-type RhSi(011)", "about": "Part of a network of reactions for the thermal atomic layer deposition of RhSi on itself. The slab was cut from the crystal at rev-vdW-DF2's lattice (a = 5.570, b = 3.107, c = 6.393 Å), and is 7.0 Å thick, with its lowest 50% of atoms held and Si outermost. In rev-vdW-DF2 it had the lowest surface energy of 38 endings of 9 low-index faces that aren't polar, each in its smallest cell, at chemical potentials midway between those of the film's equilibria with its two neighbouring solids. In rev-vdW-DF2's tests of this slab with Cl, CO and an adatom, a finer k-mesh than the energies' moved an energy of adsorption by up to 0.02 eV (1.2%), and more held layers by 0.05 eV (3.8%), where the percentages are of those energies' mean size. The film is taken to be this form of the crystal, though it may grow in another, or be amorphous.", "method": "Plane-wave PAW DFT in our DFT code. rev-vdW-DF2 made the structures and vibrations, from starts that learned potentials proposed, and r²SCAN+rVV10, optB88-vdW and RPBE are single points on those structures. optB88-vdW is close kin to rev-vdW-DF2, so their agreement shows little, and RPBE has no dispersion, so it binds large fragments too weakly. A star marks what is adsorbed. Each fragment is alone in its cell on a clean face, where a film that grows is crowded and rough. Energies are electronic, with no zero-point energy unless they say so. The slab is Rh48Si48, with its lowest 48 atoms held, in a cell of 1.58 nm² by 22.5 Å, with a dipole correction. Its k-mesh is 2×2 shifted for structures and 2×2 shifted for energies, which are extrapolated from a Gaussian smearing of 0.2 eV. Each energy had a search for lower electronic states. rev-vdW-DF2's also tested for a magnet, and the other methods have spin only where it found one. Wavenumbers are with the slab held still, so by the reduced mass the stretch of a bond to one of its atoms is too low, by up to about half where that atom is much the lighter. Reactants and products are each at their lowest found, and apart, from runs that aren't among those timed here. Atoms count as bonded within 1.22 times the sum of their covalent radii plus 0.1 Å, and hollows of different stacking aren't told apart.", "search": "The learned potential PET-MAD began 18 scans and 40 guesses with the bonds half made, and refined the lowest, which it also tried at 24 other places. Another learned potential climbed from 32 copies of the lowest tops. DFT tried 4 of the lowest paths, and a lower one may exist. Moves between sites and conformers are taken to be faster than the step. One calculator jumped between all these structures, which is the likely cause of any warning on its trajectory's energy.", "known_errors": ["Against 15 barriers of small molecules on Ru, Rh, Ir and NiAl, derived from measurements (three are those of functionals that match molecular beams, one of them RPBE), the mean absolute error was 0.41 eV (46% of the mean size) in rev-vdW-DF2, 0.50 (55%) in r²SCAN+rVV10, 0.35 (39%) in optB88-vdW and 0.16 (18%) in RPBE. On average rev-vdW-DF2 put the 7 from the gas 0.56 eV (77%) too low, the 5 splittings on the surface 0.29 eV (31%) too low and the 3 recombinations 0.28 eV (22%) too high. In rev-vdW-DF2, 29 differences between them of over 0.2 eV (0.87 on average) were 58% off, and 86% had the right sign. So rev-vdW-DF2 missed our pass mark (0.2 eV and 25%, with differences under 50% off and 85% right in sign). RPBE met it. Trends between faces are barely tested. No measured case had a halogen, a precursor or a large ligand, or was on Mo or a silicide.", "A random 162 steps were searched again on PET-MAD alone, about three times as hard and from another seed. In rev-vdW-DF2 its top was over 0.1 eV lower (about 14% of a typical barrier) in 24, and that much higher in 11. Only 10 of the lower ones were converged saddles that lead to the products, and those were at most 0.5 eV lower.", "As a test of the program alone, VASP made r²SCAN+rVV10 single points on the same structures for 1099 steps of smaller fragments without spin. Its barriers differed from our DFT code's by a mean 0.004 eV (0.6% of their mean size), and by at most 0.03."], "outcome": "The top is a saddle that was converged on DFT's forces, with a negative curvature along its mode. DFT relaxations from its two sides gave the structures before and after it. Those could stop at 0.05 eV/Å, so either may be a shelf and no true minimum.", "top_above_the_reactants_eV": {"rev-vdW-DF2": 1.3, "r²SCAN+rVV10": 1.42, "optB88-vdW": 1.26, "RPBE": 1.27, "range": "0.16 eV, 12% of their mean size (0.16 eV without RPBE)"}, "reaction_energy_eV": {"rev-vdW-DF2": 1.29, "r²SCAN+rVV10": 1.41, "optB88-vdW": 1.25, "RPBE": 1.27, "range": "0.16 eV, 12% of their mean size (0.16 eV without RPBE)", "signs": "agree"}, "rates": {"about": "By transition-state theory, at kT/h over the highest in free energy of the top and the two sides, with no tunnelling, diffusion or count of equivalent paths. Where two fragments meet, a constant is per site, and is to be multiplied by both coverages. The adsorbate's atoms vibrate harmonically on a rigid slab, with imaginary modes and those under 50 cm⁻¹ raised to that, which understates the entropy of what is loosely bound.", "°C": [200, 300, 400], "forward": {"rev-vdW-DF2_zero_point_change_to_the_top_eV": -0.19, "rev-vdW-DF2_prefactor_over_the_top_at_300_°C_per_s": "3.2e+13", "log10_rate_constant_per_s": {"rev-vdW-DF2": [1.5, 3.7, 5.2], "r²SCAN+rVV10": [0.3, 2.7, 4.4], "optB88-vdW": [2.0, 4.1, 5.6], "RPBE": [1.8, 4.0, 5.5], "range": [1.7, 1.4, 1.2], "range_without_RPBE": [1.7, 1.4, 1.2]}}, "backward": {"rev-vdW-DF2_zero_point_change_to_the_top_eV": 0.01, "rev-vdW-DF2_prefactor_over_the_top_at_300_°C_per_s": "4.9e+12", "log10_rate_constant_per_s": {"rev-vdW-DF2": [12.4, 12.4, 12.5], "r²SCAN+rVV10": [12.4, 12.5, 12.5], "optB88-vdW": [12.4, 12.5, 12.5], "RPBE": [12.5, 12.6, 12.6], "range": [0.1, 0.2, 0.1], "range_without_RPBE": [0.0, 0.1, 0.0]}}}, "in_rev-vdW-DF2": {"apart": {"NH3*": "N to 1 Si", "Cl*": "Cl to 1 Si", "HCl*": "no bond to the slab", "NH2*": "N to 1 Si"}, "along_the_path": {"before": {"eV_against_the_top_on_the_structures_mesh": -1.48, "parting_N1–H2_Å": 1.04, "forming_H2–Cl5_Å": 2.43, "bonded": "N to 1 Si; Cl to 1 Si"}, "top": {"eV_against_the_top_on_the_structures_mesh": 0.0, "parting_N1–H2_Å": 2.62, "forming_H2–Cl5_Å": 1.31, "bonded": "N to 1 Si"}, "after": {"eV_against_the_top_on_the_structures_mesh": -0.05, "parting_N1–H2_Å": 3.24, "forming_H2–Cl5_Å": 1.34, "bonded": "N to 1 Si"}}, "at_the_top": {"bonds_to_the_slab_Å": {"N1–Si(s)": [1.73]}, "own_bonds_Å": {"N1–H3": 1.02, "N1–H4": 1.02, "H2–Cl5": 1.31}, "bader_charge_e": -0.76, "bader_charges_e": {"N1": -1.48, "H2": 0.29, "H3": 0.38, "H4": 0.38, "Cl5": -0.33}, "work_function_eV": {"clean": 4.84, "with_it": 4.77}, "largest_move_of_a_slab_atom_Å": 0.25, "wavenumbers_cm-1": "234i 3 48 63 137 142 255 342 389 652 745 1505 2616 3432 3535", "structure_Å": "N1 0.00 0.00 1.97; H2 -2.50 0.78 1.91; H3 -0.22 -0.84 2.51; H4 0.58 0.66 2.49; Cl5 -3.46 1.12 2.74; Si(s) -0.09 0.04 0.25"}}, "notes_on_the_results": {"doubts": ["The minimum just before the top, with the reactants side by side, lies 0.17 eV below them apart, so the barrier from there is that much higher."]}, "run_times": ["a search for a fragment's poses with the learned potential PET-MAD (100 atoms): 235 s on 16 vCPUs (Intel Xeon).", "a search for a step's saddles with the learned potential PET-MAD (101 atoms): 2,718 s on 16 vCPUs (Intel Xeon).", "rev-vdW-DF2 search for a saddle and its ends in our DFT code, with the learned potential PET-MAD choosing the steps, 2 runs (101 atoms): 588 to 1,372 s each on 16 vCPUs (AMD EPYC).", "rev-vdW-DF2 relaxation of a slab in our DFT code (96 atoms): 34 s on 16 vCPUs (AMD EPYC).", "rev-vdW-DF2 single point on a slab in our DFT code, with a search for lower electronic states, 3 runs (96 to 101 atoms): 20 to 229 s each on 16 vCPUs (AMD EPYC).", "r²SCAN+rVV10 single point on a slab in our DFT code, with a search for lower electronic states, 2 runs (96 to 101 atoms): 98 to 338 s each on 16 vCPUs (AMD EPYC, Intel Xeon).", "optB88-vdW single point on a slab in our DFT code, with a search for lower electronic states, 2 runs (96 to 101 atoms): 34 to 37 s each on 16 vCPUs (AMD EPYC).", "RPBE single point on a slab in our DFT code, with a search for lower electronic states, 2 runs (96 to 101 atoms): 19 to 24 s each on 16 vCPUs (AMD EPYC).", "searches for saddles and their ends with a learned potential, and not DFT (101 atoms): 25 s on one shared H100.", "rev-vdW-DF2 force constants of an adsorbate by finite differences in our DFT code (101 atoms): 809 s on 16 vCPUs (Intel Xeon)."]}